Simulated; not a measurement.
{"material": "amorphous Zr₀.₈Ca₀.₂O₁.₈ on GaN", "family": "amorphous insulators on GaN and silicon carbide", "design": {"channel": "GaN", "host": "Zr", "guest": "Ca", "share": 0.2, "nitrogen": 0}, "what": "one cell of amorphous Zr₀.₈Ca₀.₂O₁.₈", "formula": "Ca7Zr28O63", "method": "Quenched from the melt with the learned potential PET-MAD, which also gave the vibrations, and relaxed with its cell in r²SCAN (our DFT code). The gap with vibrations is from one snapshot, so its difference from the gap at rest is noisy. A gap is at Γ. It passes over one filled level for every 20 anions, and up to as many empty ones that are spread over fewer than ten atoms. The optical permittivity is from r²SCAN in VASP.", "check_against_measurements": {"summary": "Barriers for holes were compared with 18 photoemission values from three groups, mostly of simple oxides on GaN. A change of insulator within one group's values was 0.63 eV off, against 1.03 eV for predicting no change, but among the metal oxides alone it was hardly better than predicting no change. Barriers for electrons failed the same check (1.6 eV off, no better than no change), and oxynitrides, the interface's own dipole and the other properties are unchecked.", "properties": {"barrier for holes": {"bar": "missed, with an error in a change of 0.63 eV, where 0.5 was allowed and predicting no change gives 1.03", "least_change_taken_as_resolved": "0.65 eV"}}, "failed": {"barrier for electrons": "an error in a change of 1.63 eV, against a bar of 0.50 and 1.60 for predicting no change"}}, "known_limit": "Against 12 measured cases on GaN and SiC, ten of this method's conduction edges were within about 0.8 eV, as often high as low. MgO's was about 3 eV too low, and that of an oxide of Al and Ti 1.5 eV too high. So a change in the barrier for electrons between insulators was no better than predicting none.", "caveats": ["By our own rule, a cell is partly crystallised if its cations' strongest Bragg peak is over half a perfect crystal's. Glassy ones have 0.15 to 0.4 of it, and some lie between.", "The hybrid's gaps of these glasses can miss those of real films by about 2 eV either way. Silica's is 9.9 eV against a measured 8.9 (Afanas'ev and Stesmans, 2000), and MgO's barriers on GaN are 2.3 eV for holes and 0.1 for electrons, against a measured 1.2 and 2.8 (Supardan and colleagues, 2019)."], "quench_ps": 13.8, "partly_crystallised": false, "density_g_cm3": 4.836, "optical_permittivity_zz": 4.131, "gap_ev": {"r2scan": 4.251, "hse06": 5.32, "dielectric_dependent_pbe0": 6.008, "dielectric_dependent_pbe0_with_vibrations": 5.762}, "cations": {"Ca": {"anions_around": 6.429, "median_bond_angstrom": 2.392}, "Zr": {"anions_around": 6.321, "median_bond_angstrom": 2.127}}, "largest_force_left_ev_angstrom": 0.042, "structure_from_learned_potential": {"lattice_angstrom": [[10.981, 0.0, 0.0], [0.0, 10.981, 0.0], [0.0, 0.0, 10.981]], "sites_fractional": [["O", 0.4787, 0.8756, 0.3042], ["Zr", 0.5175, 0.2224, 0.88], ["O", 0.1605, 0.5992, 0.3118], ["O", 0.2833, 0.7797, 0.5091], ["Zr", 0.8129, 0.783, 0.1737], ["Zr", 0.0427, 0.6412, 0.6465], ["O", 0.6009, 0.4326, 0.1544], ["Zr", 0.2694, 0.4563, 0.7123], ["O", 0.2562, 0.549, 0.0278], ["O", 0.9473, 0.4916, 0.7775], ["Zr", 0.8161, 0.4327, 0.643], ["O", 0.3862, 0.0806, 0.9213], ["O", 0.0558, 0.6802, 0.9605], ["O", 0.8329, 0.9386, 0.5621], ["O", 0.3814, 0.0917, 0.4534], ["Zr", 0.4423, 0.7213, 0.5896], ["Zr", 0.8827, 0.6019, 0.9248], ["Zr", 0.9947, 0.3171, 0.873], ["O", 0.1909, 0.752, 0.1406], ["Zr", 0.2048, 0.0512, 0.8608], ["O", 0.9407, 0.2512, 0.719], ["O", 0.4877, 0.5792, 0.9273], ["Zr", 0.4901, 0.2814, 0.2281], ["Ca", 0.2414, 0.3098, 0.0437], ["O", 0.2907, 0.8707, 0.789], ["O", 0.1052, 0.1771, 0.9393], ["O", 0.9007, 0.1143, 0.3585], ["O", 0.9006, 0.5734, 0.5547], ["O", 0.4171, 0.8103, 0.9742], ["Zr", 0.2434, 0.0987, 0.3329], ["O", 0.4263, 0.919, 0.6153], ["O", 0.1191, 0.0363, 0.4905], ["Ca", 0.1151, 0.2248, 0.5863], ["O", 0.9159, 0.7308, 0.7669], ["O", 0.411, 0.6648, 0.2012], ["O", 0.1394, 0.2526, 0.3676], ["O", 0.6776, 0.3474, 0.757], ["O", 0.798, 0.7707, 0.9716], ["O", 0.3531, 0.4059, 0.2253], ["Zr", 0.2823, 0.7342, 0.3188], ["Zr", 0.7513, 0.3323, 0.0999], ["Zr", 0.6077, 0.7378, 0.9449], ["Ca", 0.771, 0.1121, 0.6804], ["O", 0.8698, 0.416, 0.9827], ["O", 0.4322, 0.6314, 0.4211], ["O", 0.648, 0.0875, 0.4878], ["Zr", 0.9573, 0.8761, 0.8762], ["O", 0.3737, 0.1357, 0.2044], ["Zr", 0.7696, 0.0438, 0.0279], ["Zr", 0.9964, 0.2382, 0.2353], ["O", 0.678, 0.206, 0.9685], ["O", 0.2943, 0.3328, 0.5775], ["O", 0.0784, 0.3876, 0.1468], ["O", 0.055, 0.8066, 0.5544], ["O", 0.2476, 0.0956, 0.6914], ["O", 0.1649, 0.3775, 0.8419], ["O", 0.965, 0.8507, 0.2833], ["Zr", 0.5717, 0.4985, 0.7708], ["Ca", 0.2462, 0.4359, 0.4046], ["O", 0.8866, 0.1874, 0.0839], ["O", 0.5534, 0.0999, 0.7391], ["O", 0.9278, 0.9277, 0.0649], ["Ca", 0.4798, 0.9621, 0.1123], ["O", 0.0712, 0.9542, 0.7522], ["O", 0.1432, 0.5015, 0.5827], ["O", 0.7484, 0.7243, 0.3379], ["O", 0.2018, 0.6417, 0.7687], ["Ca", 0.7685, 0.734, 0.5749], ["Zr", 0.733, 0.2163, 0.3799], ["O", 0.6079, 0.9416, 0.9421], ["O", 0.4451, 0.3178, 0.0234], ["O", 0.8001, 0.2965, 0.5269], ["O", 0.913, 0.62, 0.1275], ["O", 0.6293, 0.7058, 0.1301], ["Zr", 0.5682, 0.711, 0.3133], ["O", 0.4386, 0.3517, 0.7754], ["Zr", 0.4366, 0.5212, 0.0931], ["O", 0.4205, 0.562, 0.6736], ["Zr", 0.0915, 0.9123, 0.1546], ["O", 0.7087, 0.9397, 0.1646], ["O", 0.6549, 0.1889, 0.2015], ["O", 0.1436, 0.904, 0.9699], ["O", 0.8386, 0.0114, 0.8565], ["O", 0.7058, 0.5862, 0.8723], ["Zr", 0.2437, 0.7312, 0.9298], ["Zr", 0.0952, 0.5773, 0.1375], ["Zr", 0.5177, 0.9694, 0.462], ["Zr", 0.2057, 0.9204, 0.6156], ["O", 0.2225, 0.9155, 0.2997], ["Ca", 0.4698, 0.2377, 0.5819], ["O", 0.5862, 0.7926, 0.4969], ["O", 0.1134, 0.0945, 0.1862], ["O", 0.8382, 0.3375, 0.2654], ["O", 0.5527, 0.7709, 0.7582], ["Zr", 0.4722, 0.9379, 0.8046], ["O", 0.5564, 0.2986, 0.3959], ["Zr", 0.9594, 0.9468, 0.4453], ["O", 0.6705, 0.5507, 0.6246]]}, "structure_after_r2scan": {"lattice_angstrom": [[10.993, -0.022, 0.002], [-0.022, 10.816, -0.052], [0.002, -0.052, 11.097]], "sites_fractional": [["O", 0.4767, 0.8667, 0.3011], ["Zr", 0.5199, 0.2277, 0.8795], ["O", 0.1611, 0.6011, 0.3057], ["O", 0.2865, 0.7844, 0.5019], ["Zr", 0.8132, 0.7843, 0.1734], ["Zr", 0.0396, 0.6383, 0.6493], ["O", 0.5972, 0.435, 0.1587], ["Zr", 0.269, 0.455, 0.7117], ["O", 0.2524, 0.5552, 0.02], ["O", 0.9488, 0.4927, 0.7817], ["Zr", 0.8149, 0.428, 0.6532], ["O", 0.3848, 0.085, 0.9182], ["O", 0.0532, 0.6876, 0.9579], ["O", 0.8344, 0.937, 0.5595], ["O", 0.3835, 0.0904, 0.4499], ["Zr", 0.4416, 0.7199, 0.5835], ["Zr", 0.8819, 0.6031, 0.9259], ["Zr", 0.9971, 0.3155, 0.8777], ["O", 0.1941, 0.7557, 0.1373], ["Zr", 0.207, 0.0534, 0.8536], ["O", 0.9358, 0.2521, 0.7248], ["O", 0.4896, 0.5791, 0.9284], ["Zr", 0.4936, 0.2861, 0.2391], ["Ca", 0.2456, 0.2659, 0.0735], ["O", 0.2926, 0.8726, 0.7834], ["O", 0.1027, 0.1717, 0.9398], ["O", 0.9027, 0.1151, 0.3599], ["O", 0.8964, 0.5695, 0.5615], ["O", 0.4168, 0.8133, 0.9694], ["Zr", 0.2422, 0.1013, 0.3374], ["O", 0.4336, 0.92, 0.6139], ["O", 0.1181, 0.0388, 0.4895], ["Ca", 0.1112, 0.2353, 0.5871], ["O", 0.9128, 0.7331, 0.7667], ["O", 0.4124, 0.6556, 0.1977], ["O", 0.1381, 0.2582, 0.3687], ["O", 0.6727, 0.3457, 0.7656], ["O", 0.7984, 0.7742, 0.9725], ["O", 0.3482, 0.401, 0.2261], ["Zr", 0.2866, 0.7368, 0.3117], ["Zr", 0.7515, 0.3365, 0.1055], ["Zr", 0.6091, 0.7388, 0.9456], ["Ca", 0.772, 0.1082, 0.6805], ["O", 0.8682, 0.4162, 0.9846], ["O", 0.4271, 0.6241, 0.4181], ["O", 0.6477, 0.0841, 0.4855], ["Zr", 0.9596, 0.8773, 0.8763], ["O", 0.3739, 0.1385, 0.2065], ["Zr", 0.7705, 0.0449, 0.0265], ["Zr", 0.9947, 0.2432, 0.2391], ["O", 0.6737, 0.2093, 0.9787], ["O", 0.2975, 0.3344, 0.5736], ["O", 0.0801, 0.385, 0.1408], ["O", 0.0568, 0.804, 0.5526], ["O", 0.2463, 0.0992, 0.6856], ["O", 0.1629, 0.3679, 0.828], ["O", 0.9668, 0.8538, 0.2791], ["Zr", 0.5684, 0.5022, 0.7696], ["Ca", 0.2501, 0.4439, 0.407], ["O", 0.8847, 0.1899, 0.0899], ["O", 0.5567, 0.1002, 0.7434], ["O", 0.9312, 0.9311, 0.063], ["Ca", 0.4835, 0.9612, 0.1138], ["O", 0.0727, 0.9521, 0.7502], ["O", 0.1367, 0.4943, 0.5848], ["O", 0.7489, 0.7206, 0.3325], ["O", 0.1992, 0.6414, 0.7674], ["Ca", 0.7653, 0.7327, 0.5831], ["Zr", 0.7357, 0.216, 0.3837], ["O", 0.6091, 0.9424, 0.9439], ["O", 0.438, 0.32, 0.0219], ["O", 0.7988, 0.292, 0.5346], ["O", 0.9143, 0.6204, 0.1255], ["O", 0.6297, 0.7129, 0.1285], ["Zr", 0.5692, 0.6988, 0.3088], ["O", 0.4362, 0.3533, 0.7739], ["Zr", 0.4246, 0.5103, 0.0833], ["O", 0.4183, 0.5659, 0.6745], ["Zr", 0.0935, 0.9167, 0.1506], ["O", 0.7126, 0.9452, 0.1654], ["O", 0.655, 0.1928, 0.2096], ["O", 0.1489, 0.9086, 0.9681], ["O", 0.84, 0.0137, 0.8567], ["O", 0.7067, 0.5868, 0.87], ["Zr", 0.2433, 0.7347, 0.9268], ["Zr", 0.0962, 0.5774, 0.1342], ["Zr", 0.5185, 0.9645, 0.4577], ["Zr", 0.2046, 0.9211, 0.6128], ["O", 0.2205, 0.9189, 0.2976], ["Ca", 0.4687, 0.2342, 0.5845], ["O", 0.5873, 0.7859, 0.491], ["O", 0.12, 0.1032, 0.1832], ["O", 0.8385, 0.3431, 0.2711], ["O", 0.5568, 0.77, 0.7568], ["Zr", 0.4745, 0.9368, 0.8038], ["O", 0.5591, 0.3032, 0.4032], ["Zr", 0.9609, 0.9432, 0.4438], ["O", 0.6685, 0.5453, 0.6254]]}, "run_times": ["r²SCAN and HSE06 on the channel's crystal in our DFT code (4 atoms): 11 s on 16 vCPUs (Intel Xeon).", "melt, quench and vibrations of the glass with PET-MAD, 6 runs (98 atoms): 1,842 to 2,009 s each on 4 vCPUs (AMD EPYC).", "r²SCAN relaxation of the glass in our DFT code, 6 runs (98 atoms): 168 to 707 s each on 16 vCPUs (AMD EPYC, Intel Xeon).", "levels of the glass in our DFT code, once with HSE06 and twice with dielectric-dependent PBE0, 6 runs (98 atoms): 200 to 255 s each on 16 vCPUs (AMD EPYC).", "melt and quench of the insulator on the channel with PET-MAD, 10 runs (289 atoms): 650 to 1,430 s each on 16 vCPUs (AMD EPYC, Intel Xeon).", "r²SCAN relaxation of the stack in our DFT code, 10 runs (379 atoms): 449 to 1,597 s each on 16 vCPUs (AMD EPYC, Intel Xeon)."]}